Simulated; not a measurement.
{"conductor": "Al (fcc)", "grain_boundary": "asymmetric 50.1° boundary (2 -3 0)/(-2 8 -7) (Σ39)", "series": ["Asymmetric high-angle grain boundaries in Al (fcc)", "The asymmetric 50.1° boundary (2 -3 0)/(-2 8 -7) (Σ39) in cubic conductors"], "method_of_the_energies": "Plane-wave PAW DFT in our DFT code, at 0 K, without vibrations or spin–orbit coupling. The periodic cell has 165 atoms, and two boundaries about 16 Å apart, which an inversion makes alike. r²SCAN relaxed its atoms (to 0.015 eV/Å, on a coarser mesh, and without the program's test for saddles) and its third vector. The energies are single points on a mesh of 282 k-points in the whole zone, in 3 layers along the normal, with a Gaussian smearing of 0.15 eV extrapolated to none, and with the search for lower electronic states on. Those in PBEsol and RPBE are on r²SCAN's structures, scaled evenly to each method's own bulk volume. The plane waves fade out smoothly around 450 eV in r²SCAN, 450 eV in PBEsol and 450 eV in RPBE. The boundary's energy is the excess over the perfect crystal, on the same k-points in the plane, so that much of their error cancels.", "method_of_the_resistance": "Landauer transmission at zero bias between two semi-infinite perfect crystals, from plane-wave PAW DFT in our DFT code, in r²SCAN, PBEsol and LAK (the meta-GGA of Lebeda, Aschebrock and Kümmel), all on one structure. The junction's potential comes from a slab of 246 atoms, with about 15 Å or more of each crystal, k-points that span 38 Å or more, a Gaussian smearing of 0.1 eV and no search for lower electronic states. Each crystal's potential comes from a bulk run of its own. The plane waves fade out smoothly around 300 eV in r²SCAN, 300 eV in PBEsol and 570 eV in LAK. The conductance per area, G, is averaged over the electrons' energies at 300 K, with the atoms at rest, and is summed over 58 inequivalent k-points in r²SCAN, on a fixed mesh of 14×8. With G₁ and G₂ the perfect crystals' ballistic conductances, the specific resistance is 1/G − (1/G₁ + 1/G₂)/2, a formula that takes the arriving electrons' directions to be randomised. 1 fΩ m² is 10⁻¹⁵ Ω m². The junction is one boundary of the periodic cell, cut midway to the next on each side, and not relaxed again. The program's second, refined self-consistent run was left out.", "structure_found_by": "Learned potentials only proposed the structures. 2 independent searches, and one more from their best, made 3,486 trials on the learned NEP89 and PET-MAD-XS, many with annealing, that varied the grains' slide and the boundary's number of atoms. The learned PET-MAD ranked the best. r²SCAN relaxed 5 candidates, and this is the lowest that ended soundly, as the relaxation's mesh ranked them. No larger repeat was tried, and the search kept the boundary to a layer about 10 Å thick.", "tests": "These tests began from our usual meshes, which have a single layer of k-points along the normal. We tested one randomly drawn high-angle boundary in each of nine conductors, in r²SCAN. Grains about 1.7 times as thick changed the energy by at most 3%. Outside MoSi2, they changed the resistance by 4% in Cu and by under 2% in the rest. In six, 18 Å of each crystal in place of 11, and a finer sum over k-points, each changed the resistance by under 1%. MoSi2's changed by 7% with a longer slab and by 2% with a finer sum. Searches twice as long, from other seeds, changed the energy by at most 1.9% for eight boundaries in elemental metals and eight in compounds, but two of their resistances by 5 and 9%. For one boundary each in CoAl, RhAl, IrAl, NiSi and NiSi2, 22 Å of each crystal in place of 15 changed the resistance by at most 0.4%, though a crystal's potential had strayed by up to 0.5 eV. On 15 ordered grain boundaries in 11 conductors, 25 Å of each crystal in the slab changed the resistance by at most 0.5%. As a second code, SIESTA with TBtrans repeated 21 of our smaller general boundaries and faults in PBEsol, on the same structures and by the same formula. Of those, 9 had guests, and all were drawn at random. Our DFT code's whole resistance differed from SIESTA's by a median 0.9%, and by at most 19%.", "lab_check": "This method missed its lab check. As a share of what measured polycrystals show for each boundary crossed, which is itself uncertain by up to twofold, the median resistance of three to five clean general boundaries was about 110% in Al, 30% in Cu and 30% in Ni. Against less certain measurements it was about 110% in Ag, 50% in Au and 90% in Mo. In Zn the search gave too few boundaries to compare. Earlier studies by this method missed too, as real boundaries in bulk metals resisted more than the calculated ones. These energies haven't been compared with measurements.", "geometry": {"chosen": "At random, from the boundaries with unlike planes on the two sides that fit a small periodic cell, are turned by over 15° and lie over 10° from a symmetric one, leaving out those near Σ3 to Σ11. It stands for a general boundary, but isn't a draw from a real film's.", "lower grain": {"plane": "(2 -3 0)", "along_x": "[3 2 1]"}, "upper grain": {"plane": "(-2 8 -7)", "along_x": "[-3 1 2]"}, "disorientation_deg": 50.1, "that_smallest_equivalent_rotation's_axis_from_the_boundary's_normal_deg": 90, "sigma": 39, "largest_strain_of_either_grain_in_the_plane_percent": 0.0, "r²SCAN_lattice_constants_A": [3.995, 3.995, 3.995]}, "energy_J_m2": {"r²SCAN": 0.65, "PBEsol": 0.55, "RPBE": 0.48}, "second_code": {"about": "The energy in J/m², from r²SCAN single points without spin in both programs, on the same structures and the same coarser k-points. VASP's cutoff is 600 eV.", "our DFT code": 0.658, "VASP": 0.667, "difference_percent": 1.4}, "resistance": {"r²SCAN": {"specific_resistance_fOhm_m2": 0.424, "conductance_per_fOhm_m2": 0.868, "perfect_crystal's_ballistic_conductance_per_fOhm_m2": {"lower grain": 1.37, "upper grain": 1.38}, "percent_of_channels_reflected": {"lower grain": 36.7, "upper grain": 36.9}, "percent_that_must_reflect_for_want_of_a_channel_at_the_same_wavevector_of_this_cell": {"lower grain": 6.0, "upper grain": 7.0}, "change_in_the_resistance_on_every_other_k_point_percent": -1.9}, "PBEsol": {"specific_resistance_fOhm_m2": 0.371, "conductance_per_fOhm_m2": 0.9471, "perfect_crystal's_ballistic_conductance_per_fOhm_m2": {"lower grain": 1.47, "upper grain": 1.45}, "percent_of_channels_reflected": {"lower grain": 35.4, "upper grain": 34.9}, "percent_that_must_reflect_for_want_of_a_channel_at_the_same_wavevector_of_this_cell": {"lower grain": 6.0, "upper grain": 6.0}, "change_in_the_resistance_on_every_other_k_point_percent": -0.5}, "LAK": {"specific_resistance_fOhm_m2": 0.437, "conductance_per_fOhm_m2": 0.8477, "perfect_crystal's_ballistic_conductance_per_fOhm_m2": {"lower grain": 1.34, "upper grain": 1.35}, "percent_of_channels_reflected": {"lower grain": 36.8, "upper grain": 37.2}, "percent_that_must_reflect_for_want_of_a_channel_at_the_same_wavevector_of_this_cell": {"lower grain": 6.0, "upper grain": 7.0}, "change_in_the_resistance_on_every_other_k_point_percent": -2.1}}, "its_range_across_methods_as_percent_of_their_mean": 16.0, "resistivity_that_one_such_boundary_across_a_line_every_10_nm_would_add_uOhm_cm": {"r²SCAN": 4.24, "PBEsol": 3.71, "LAK": 4.37}, "resistance_over_that_of_a_wall_that_scatters_every_electron_at_random": {"r²SCAN": 0.58, "PBEsol": 0.54, "LAK": 0.59}, "copper_by_the_same_methods": {"of": "the same boundary", "specific_resistance_fOhm_m2": {"r²SCAN": 0.241, "PBEsol": 0.239, "LAK": 0.248}, "this_one's_over_that": {"r²SCAN": 1.8, "PBEsol": 1.6, "LAK": 1.8}}, "another_form_of_this_boundary": {"about": "In r²SCAN, the next form, as the relaxation's mesh ranked them.", "energy_J_m2": 0.67, "specific_resistance_fOhm_m2": 0.432}, "the_boundary": {"about": "In r²SCAN, against the perfect crystal with as many atoms. An atom is disturbed if its dozen or so nearest neighbours lie, as a root mean square, over 0.28 Å from their places on either side.", "repeat's_area_A2": 86.3, "excess_volume_A3_per_A2": 0.38, "disturbed_atoms_per_nm2": 33.6, "thickness_of_their_layer_A": 6.6, "change_in_pairs_within_3.41_A_per_nm2": {"Al–Al": -15.1}, "shortest_distances_A": {"Al–Al": {"here": 2.58, "in_the_bulk": 2.82}}, "roomiest_hole's_distance_to_its_atoms_A": {"here": 2.23, "in_the_bulk": 2.0}}, "structure": {"repeat_in_the_plane_A": [[7.4733, 0.0, 0.0], [3.2028, 11.548, 0.0]], "lower_crystal": {"fills_the_heights_below_A": -0.277, "vectors_A": [[1.0676, 3.8493, 0.0], [-6.4057, 3.8493, 0.0], [-2.669, 0.7403, 0.554]], "atoms_A": [["Al", 4.27, 1.925, 0.0]]}, "atoms_between_A": [["Al", 4.266, 1.93, -0.01], ["Al", 5.338, 5.774, 0.0], ["Al", 6.41, 9.618, 0.01], ["Al", 1.598, 2.667, 0.545], ["Al", 2.674, 6.511, 0.558], ["Al", 3.745, 10.367, 0.577], ["Al", 6.396, 3.401, 1.1], ["Al", 8.54, 11.109, 1.103], ["Al", 7.473, 7.259, 1.131], ["Al", 3.732, 4.141, 1.665], ["Al", 2.673, 0.292, 1.665], ["Al", 4.811, 8.008, 1.687], ["Al", 7.464, 1.043, 2.202], ["Al", 8.531, 4.89, 2.203], ["Al", 9.614, 8.739, 2.207], ["Al", 5.853, 5.632, 2.75], ["Al", 4.787, 1.771, 2.786], ["Al", 6.951, 9.476, 2.806], ["Al", 2.135, 2.515, 3.306], ["Al", 3.21, 6.356, 3.326], ["Al", 4.28, 10.238, 3.377], ["Al", 6.905, 3.279, 3.872], ["Al", 9.073, 10.96, 3.879], ["Al", 8.004, 7.115, 3.919], ["Al", 3.192, 0.103, 4.467], ["Al", 5.353, 7.89, 4.485], ["Al", 4.226, 3.985, 4.489], ["Al", 2.722, 8.539, 4.915], ["Al", 1.569, 4.733, 4.918], ["Al", 0.551, 0.947, 4.955], ["Al", 6.299, 5.536, 5.471], ["Al", 5.346, 1.689, 5.562], ["Al", 7.561, 9.246, 5.67], ["Al", 2.538, 2.401, 6.109], ["Al", 3.648, 6.14, 6.195], ["Al", 9.87, 10.779, 6.498], ["Al", 7.282, 3.297, 6.663], ["Al", 4.945, 9.521, 6.718], ["Al", 3.88, 0.074, 7.096], ["Al", 8.383, 5.827, 7.261], ["Al", 2.354, 8.195, 7.52], ["Al", 1.345, 0.578, 7.743], ["Al", 4.32, 3.385, 7.792], ["Al", 5.671, 5.743, 8.114], ["Al", 7.106, 8.094, 8.216], ["Al", 6.383, 1.322, 8.283], ["Al", 1.5, 3.391, 8.736], ["Al", 8.637, 10.308, 8.78], ["Al", 2.999, 5.771, 9.003], ["Al", 4.518, 8.102, 9.181], ["Al", 5.98, 10.41, 9.402], ["Al", 4.221, 1.197, 9.685], ["Al", 6.183, 3.579, 9.775], ["Al", 7.761, 5.839, 9.974], ["Al", 9.312, 8.118, 10.221], ["Al", 3.384, 10.501, 10.315], ["Al", 1.664, 1.251, 10.489], ["Al", 3.459, 3.603, 10.686], ["Al", 5.052, 5.918, 10.904], ["Al", 6.632, 8.218, 11.071], ["Al", 6.538, 1.306, 11.374], ["Al", 8.161, 10.539, 11.385], ["Al", 8.251, 3.627, 11.597], ["Al", 2.379, 5.942, 11.828], ["Al", 3.956, 8.282, 12.004], ["Al", 5.513, 10.6, 12.206], ["Al", 3.9, 1.38, 12.404], ["Al", 5.566, 3.682, 12.544], ["Al", 7.164, 6.002, 12.746], ["Al", 8.747, 8.316, 12.961], ["Al", 10.329, 10.651, 13.122], ["Al", 1.247, 1.421, 13.293], ["Al", 2.883, 3.736, 13.477], ["Al", 4.486, 6.053, 13.677], ["Al", 6.074, 8.376, 13.859], ["Al", 7.656, 10.7, 14.091], ["Al", 6.067, 1.469, 14.214], ["Al", 7.687, 3.785, 14.39], ["Al", 1.809, 6.102, 14.604], ["Al", 3.402, 8.428, 14.782], ["Al", 4.994, 10.748, 14.975], ["Al", 3.4, 1.522, 15.169], ["Al", 5.012, 3.833, 15.331], ["Al", 6.61, 6.159, 15.517]], "upper_crystal": {"fills_the_heights_above_A": 15.617, "vectors_A": [[-7.4733, 0.0, 0.0], [-3.2028, -11.548, 0.0], [1.6014, 2.3195, 0.1847]], "atoms_A": [["Al", 6.605, 6.157, 15.525]]}}, "run_times": ["r²SCAN relaxation of the bulk, in our DFT code (1 atoms): 5 s on 16 vCPUs (AMD EPYC).", "search for the boundary's low forms, on the learned potentials NEP89, PET-MAD-XS and PET-MAD, 3 runs: 1,848 to 1,885 s each on 32 vCPUs (AMD EPYC, Intel Xeon).", "r²SCAN relaxation of a form of the boundary, in our DFT code, 5 runs (159 to 167 atoms): 294 to 841 s each on 16 vCPUs (Intel Xeon, Intel Xeon 6975P-C).", "r²SCAN single points of the grains' perfect crystals, in our DFT code (1 atoms): 36 s on 16 vCPUs (Intel Xeon).", "r²SCAN single point of the bicrystal, in our DFT code, 2 runs (159 to 165 atoms): 47 s each on one H100.", "r²SCAN single points of the grains' perfect crystals, in our DFT code (1 atoms): 24 s on one H100.", "PBEsol relaxation of the bulk, in our DFT code (1 atoms): 5 s on 16 vCPUs (AMD EPYC).", "PBEsol single point of the bicrystal, in our DFT code (165 atoms): 36 s on one H100.", "PBEsol single points of the grains' perfect crystals, in our DFT code (1 atoms): 13 s on one H100.", "RPBE relaxation of the bulk, in our DFT code (1 atoms): 6 s on 16 vCPUs (AMD EPYC).", "RPBE single point of the bicrystal, in our DFT code (165 atoms): 37 s on one H100.", "RPBE single points of the grains' perfect crystals, in our DFT code (1 atoms): 13 s on one H100.", "r²SCAN transmission in our DFT code, 2 runs (242 to 246 atoms): 50 to 56 s each on one H100.", "PBEsol transmission in our DFT code (246 atoms): 43 s on one H100.", "LAK transmission in our DFT code (246 atoms): 92 s on one H100."]}